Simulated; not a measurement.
{"formula": "Sc2MgAg", "space_group": "P4mm", "property": "a calculation that gave no result", "of": {"calculation": "magnetocrystalline anisotropy", "settings": {"functional": "r2SCAN", "self-consistent": false}}, "method": {"name": "magnetocrystalline anisotropy, for the crystal as relaxed in r²SCAN", "program": "dft"}, "notes": ["The remaining notes are on the crystal's structure and ground state.", "r²SCAN can give a metal moments that are too large, or that the real one lacks, and can choose the wrong order."], "caution": "The crystal's structure or ground state is in some doubt; see the notes after the results.", "structure": {"cell": {"a": 3.493, "c": 7.033}, "sites": [["Sc", "1a", 0, 0, 0], ["Sc", "1b", 0.5, 0.5, 0.2835], ["Mg", "1a", 0, 0, 0.5557], ["Ag", "1b", 0.5, 0.5, 0.7703]], "relaxed_in": "r²SCAN", "starting_structure": "a calculated one from the Alexandria database"}, "ground_state": {"method": "r²SCAN", "program": "dft", "energy_above_hull_meV_per_atom": 23, "magnetic_order": "antiferromagnetic"}, "notes_on_the_results": {"notes": ["The anisotropy is not settled, since the spins' response to spin–orbit coupling could not be solved.", "The remaining notes are on the crystal's structure and ground state.", "Another structure of this formula, one from Alexandria in space group P4/mmm, lies 12 meV per atom below the crystal."]}, "run_times": {"this_calculation": ["r²SCAN single point with force-theorem magnetic anisotropy, stopped by an error (8 atoms, 363 k-points, spin-polarised): 55 s on 16 vCPUs (Intel Xeon)."]}}